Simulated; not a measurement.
{"formula": "EuZn2PN4", "space_group": "I-42m", "property": "band gap", "method": {"name": "HSE06, without phonons or spin–orbit coupling", "program": "dft", "known_error": "We have no test on trivalent europium, whose empty 4f level may set the gap, and in our tests on three chalcogenides of divalent europium, whose gaps start from 4f levels, HSE06 was 1 to 1.5 eV narrower than the measured gap."}, "notes": ["The least direct gap is taken within one spin.", "HSE06's band edges were sought on its k-mesh, at points where the ground state's bands lie at or near their edges, and where its own levels pointed to a narrower gap. So a place that symmetry doesn't fix is usually taken from those bands, and is only rough.", "HSE06 with spin–orbit coupling isn't set up here for magnets.", "Spin–orbit coupling, which is left out, splits a partly filled f shell, and may change this gap markedly.", "Coordinates of k are in the reciprocal axes of the conventional cell.", "The remaining notes are on the crystal's structure and ground state.", "r²SCAN can make the volume of a compound of divalent Eu 5% too small. It also binds trivalent Eu too weakly, by about 0.6 eV for each Eu atom beyond its usual error, in our test against measurement.", "r²SCAN can choose the wrong magnetic order in a metal."], "caution": "Some of these results are doubtful; see the notes after them.", "structure": {"cell": {"a": 5.14, "c": 7.017}, "sites": [["Eu", "2a", 0, 0, 0], ["Zn", "4d", 0, 0.5, 0.25], ["P", "2b", 0, 0, 0.5], ["N", "8i", 0.1886, 0.1886, 0.3687]], "relaxed_in": "r²SCAN", "starting_structure": "a guess, made by putting other elements into another crystal's structure, and relaxing or resizing it with learned potentials"}, "values": {"band_gap_eV": 0.82, "gap_type": "indirect", "valence_top_at": "zone-boundary point k = (0.5, 0.5, 0)", "conduction_bottom_at": "near k = (0.5, 0, 0.17)", "least_direct_gap_eV": 0.96, "least_direct_gap_at": "zone-boundary point k = (0.5, 0.5, 0)", "band_gap_with_spin_orbit_eV": null}, "ground_state": {"method": "r²SCAN", "program": "dft", "energy_above_hull_meV_per_atom": 0, "band_gap_eV": 0.0, "magnetic_order": "ferromagnetic"}, "notes_on_the_results": {"notes": ["Both edges belong to the majority spin.", "HSE06's state is the lower of two that were found with the d or f orbitals filled differently, by 8 meV per atom.", "The structure was relaxed as a metal's, since r²SCAN leaves it no gap.", "The remaining notes are on the crystal's structure and ground state.", "Its Eu has a moment of about 6 μB, which marks it as trivalent, or nearly so. The real trivalent ion has no moment in its ground state, since its orbital moment, which is left out here, cancels its spin. r²SCAN also puts its one empty majority-spin 4f level at or just above the Fermi level, which closes any real gap or makes it far too narrow.", "A distortion to a lower symmetry shifts atoms by up to 0.06 Å, which is averaged out in the structure that is given.", "r²SCAN puts europium's filled 4f states too high, which often closes a gap, and then makes its magnetic order unreliable. In that functional the crystal's electrons nearly fill whole bands, so the real one may well be a semiconductor."]}, "run_times": {"this_property": ["HSE06 single point with band energies (8 atoms, 6×6×6 k-mesh, bands at 10 k-points, spin-polarised): 5.3 min on 16 vCPUs (AMD EPYC).", "PBEsol+U single point (8 atoms, 3×3×3 k-mesh, spin-polarised): 12 s on 4 vCPUs (Intel Xeon).", "PBEsol+U search for the lowest filling of the orbitals (8 atoms, 3×3×3 k-mesh, spin-polarised, light settings): 60 s on 4 vCPUs (Intel Xeon).", "PBEsol+U single point (8 atoms, 3×3×3 k-mesh, spin-polarised): 9 s on 4 vCPUs (Intel Xeon).", "HSE06 single point with band energies, 2 runs (8 atoms, 6×6×6 k-mesh, spin-polarised): 42 s (bands at 10 k-points) and 52 s (bands at 7 k-points) on 16 vCPUs (AMD EPYC).", "Together these used 1.9 vCPU-hours."]}}